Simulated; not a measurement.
{"series": "H in the O vacancy → the vacancy + H on a nearby anion, in a cell of charge +1, at the vacancy that O111 leaves in a stack of amorphous HfO₂ on amorphous InGa₃Zn₂O₈, and in stacks made from the same glass, by the channel's share of In among In and Ga", "what_changes": "the channel's share of In among In and Ga, and with it the glass's own bonds and built-in field, as it rearranged when its cations were replaced. So a change between members is partly an accident of this small cell, and needn't have the sign of the mean over a film", "about": "These values are gathered from the members' own records, and the series may have further members that aren't given here. A pair of members is compared in the methods that have both. The methods disagree on it if two put it in opposite orders, each by more than any stated margin, and it's otherwise too close to tell if one is within that margin. Signs are counted likewise. A percentage is null where the mean size is within the margin. Agreement between methods doesn't show that they're right.", "quantities": [{"quantity": "the barrier from the start, in eV", "methods_and_checks": ["Plane-wave PAW DFT, with waves that fade out about a cutoff of 510 eV and end at 561, the one k-point (¼, ¼, ¼) and 0.01 eV of Gaussian smearing. A learned potential proposed each route, and r²SCAN and HSE06 each relaxed its ends and its elastic band, unless a member's note says otherwise. The other hybrids are single points on HSE06's path, and the other functionals on r²SCAN's. Each member has its own lowest route, so the partner atoms can differ, as well as what the series changes. A route has a start and an end. Each is this route's own local minimum, with the reactants or the products side by side, and their lowest form can lie well under it. Against 10 measured activation energies of H₂'s reaction with dangling bonds and of the H's loss, with zero-point terms, HSE06 was 0.35 eV off on average (16% of their size). That missed our marks, but beat predicting no change between like cases. The others' mean misses were: HISS 0.36 eV (17%), r²SCAN 0.39 eV (18%). At the Si and Ge of a channel, its barriers counted from H₂ in the gas were on average 0.33 eV too low (21%), and its energies to free an H atom 0.48 eV too high (18%). Some of the measured barriers count from H₂ dissolved in the oxide, which could move that first error by 0.1 eV (6%) either way. Those are all in Si, SiGe, SiC or SiO₂, and no other material's, passivant's or step's energy was checked."], "members": [{"member": "25%: a vacancy of O, with amorphous InGa₃Zn₂O₈", "note": "In HSE06 and r²SCAN an atom over 5 Å away moves by over 0.4 Å between the ends, so the energies may include a change in the stack itself. In r²SCAN another route's end, with the products placed otherwise, lies 0.11 eV under this one's, so the barrier from there is that much higher. The two paths differ in whether Hf149–O207 and Ga36–O102 change, so some of the functionals' spread may come from that.", "HSE06": 2.35, "HISS": 2.55, "r²SCAN": 2.39}, {"member": "50%: a vacancy of O, with amorphous InGaZnO₄", "note": "The two paths differ in whether Ga10–O107 changes, so some of the functionals' spread may come from that.", "HSE06": 1.08, "HISS": 1.27, "r²SCAN": 1.03}, {"member": "75%: a vacancy of O, with amorphous In₃GaZn₂O₈", "HSE06": 1.23, "HISS": 1.43, "r²SCAN": 1.22}], "agreement": {"margin": 0.05, "all methods": {"on_each_member's_sign": {"agree": 3, "disagree": 0}, "on_each_pair's_order": {"agree": 3, "disagree": 0}}, "HISS against HSE06": {"on_each_member's_sign": {"agree": 3, "disagree": 0}, "on_each_pair's_order": {"agree": 3, "disagree": 0}, "mean_difference": 0.197, "mean_absolute_difference_as_percent_of_the_mean_size": 12.7, "mean_absolute_difference_in_changes_between_members_as_percent_of_their_mean_size": 0.8}, "r²SCAN against HSE06": {"on_each_member's_sign": {"agree": 3, "disagree": 0}, "on_each_pair's_order": {"agree": 3, "disagree": 0}, "mean_difference": -0.00667, "mean_absolute_difference_as_percent_of_the_mean_size": 2.1, "mean_absolute_difference_in_changes_between_members_as_percent_of_their_mean_size": 7.1}}}, {"quantity": "the reverse barrier, in eV", "methods_and_checks": ["Plane-wave PAW DFT, with waves that fade out about a cutoff of 510 eV and end at 561, the one k-point (¼, ¼, ¼) and 0.01 eV of Gaussian smearing. A learned potential proposed each route, and r²SCAN and HSE06 each relaxed its ends and its elastic band, unless a member's note says otherwise. The other hybrids are single points on HSE06's path, and the other functionals on r²SCAN's. Each member has its own lowest route, so the partner atoms can differ, as well as what the series changes. A route has a start and an end. Each is this route's own local minimum, with the reactants or the products side by side, and their lowest form can lie well under it. Against 10 measured activation energies of H₂'s reaction with dangling bonds and of the H's loss, with zero-point terms, HSE06 was 0.35 eV off on average (16% of their size). That missed our marks, but beat predicting no change between like cases. The others' mean misses were: HISS 0.36 eV (17%), r²SCAN 0.39 eV (18%). At the Si and Ge of a channel, its barriers counted from H₂ in the gas were on average 0.33 eV too low (21%), and its energies to free an H atom 0.48 eV too high (18%). Some of the measured barriers count from H₂ dissolved in the oxide, which could move that first error by 0.1 eV (6%) either way. Those are all in Si, SiGe, SiC or SiO₂, and no other material's, passivant's or step's energy was checked."], "members": [{"member": "50%: a vacancy of O, with amorphous InGaZnO₄", "note": "The two paths differ in whether Ga10–O107 changes, so some of the functionals' spread may come from that.", "HSE06": 0.92, "HISS": 1.0, "r²SCAN": 0.79}, {"member": "75%: a vacancy of O, with amorphous In₃GaZn₂O₈", "HSE06": 0.98, "HISS": 1.03, "r²SCAN": 0.94}], "agreement": {"margin": 0.05, "all methods": {"on_each_member's_sign": {"agree": 2, "disagree": 0}, "on_each_pair's_order": {"agree": 0, "disagree": 0, "too_close_to_tell": 1}}, "HISS against HSE06": {"on_each_member's_sign": {"agree": 2, "disagree": 0}, "on_each_pair's_order": {"agree": 0, "disagree": 0, "too_close_to_tell": 1}, "mean_difference": 0.065, "mean_absolute_difference_as_percent_of_the_mean_size": 6.8, "mean_absolute_difference_in_changes_between_members_as_percent_of_their_mean_size": 50.0}, "r²SCAN against HSE06": {"on_each_member's_sign": {"agree": 2, "disagree": 0}, "on_each_pair's_order": {"agree": 1, "disagree": 0}, "mean_difference": -0.085, "mean_absolute_difference_as_percent_of_the_mean_size": 8.9, "mean_absolute_difference_in_changes_between_members_as_percent_of_their_mean_size": 150.0}}}, {"quantity": "the reaction energy, in eV", "methods_and_checks": ["Plane-wave PAW DFT, with waves that fade out about a cutoff of 510 eV and end at 561, the one k-point (¼, ¼, ¼) and 0.01 eV of Gaussian smearing. A learned potential proposed each route, and r²SCAN and HSE06 each relaxed its ends and its elastic band, unless a member's note says otherwise. The other hybrids are single points on HSE06's path, and the other functionals on r²SCAN's. Each member has its own lowest route, so the partner atoms can differ, as well as what the series changes. A route has a start and an end. Each is this route's own local minimum, with the reactants or the products side by side, and their lowest form can lie well under it. Against 10 measured activation energies of H₂'s reaction with dangling bonds and of the H's loss, with zero-point terms, HSE06 was 0.35 eV off on average (16% of their size). That missed our marks, but beat predicting no change between like cases. The others' mean misses were: HISS 0.36 eV (17%), r²SCAN 0.39 eV (18%). At the Si and Ge of a channel, its barriers counted from H₂ in the gas were on average 0.33 eV too low (21%), and its energies to free an H atom 0.48 eV too high (18%). Some of the measured barriers count from H₂ dissolved in the oxide, which could move that first error by 0.1 eV (6%) either way. Those are all in Si, SiGe, SiC or SiO₂, and no other material's, passivant's or step's energy was checked."], "members": [{"member": "50%: a vacancy of O, with amorphous InGaZnO₄", "note": "The two paths differ in whether Ga10–O107 changes, so some of the functionals' spread may come from that.", "HSE06": 0.16, "HISS": 0.27, "r²SCAN": 0.24}, {"member": "75%: a vacancy of O, with amorphous In₃GaZn₂O₈", "HSE06": 0.25, "HISS": 0.4, "r²SCAN": 0.28}], "agreement": {"margin": 0.05, "all methods": {"on_each_member's_sign": {"agree": 2, "disagree": 0}, "on_each_pair's_order": {"agree": 0, "disagree": 0, "too_close_to_tell": 1}}, "HISS against HSE06": {"on_each_member's_sign": {"agree": 2, "disagree": 0}, "on_each_pair's_order": {"agree": 1, "disagree": 0}, "mean_difference": 0.13, "mean_absolute_difference_as_percent_of_the_mean_size": 63.4, "mean_absolute_difference_in_changes_between_members_as_percent_of_their_mean_size": 44.4}, "r²SCAN against HSE06": {"on_each_member's_sign": {"agree": 2, "disagree": 0}, "on_each_pair's_order": {"agree": 0, "disagree": 0, "too_close_to_tell": 1}, "mean_difference": 0.055, "mean_absolute_difference_as_percent_of_the_mean_size": 26.8, "mean_absolute_difference_in_changes_between_members_as_percent_of_their_mean_size": 55.6}}}]}